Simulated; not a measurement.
{"material": "amorphous Ta₀.₇In₀.₃O₂.₂ on 4H-SiC", "family": "amorphous insulators on GaN and silicon carbide", "design": {"channel": "4H-SiC", "host": "Ta", "guest": "In", "share": 0.3, "nitrogen": 0}, "what": "one cell of amorphous Ta₀.₇In₀.₃O₂.₂", "formula": "In9Ta21O66", "method": "Quenched from the melt with the learned potential PET-MAD, which also gave the vibrations, and relaxed with its cell in r²SCAN (our DFT code). The gap with vibrations is from one snapshot, so its difference from the gap at rest is noisy. A gap is at Γ. It passes over one filled level for every 20 anions, and up to as many empty ones that are spread over fewer than ten atoms. The optical permittivity is from r²SCAN in VASP.", "check_against_measurements": {"summary": "Barriers for holes were compared with 18 photoemission values from three groups, mostly of simple oxides on GaN. A change of insulator within one group's values was 0.63 eV off, against 1.03 eV for predicting no change, but among the metal oxides alone it was hardly better than predicting no change. Barriers for electrons failed the same check (1.6 eV off, no better than no change), and oxynitrides, the interface's own dipole and the other properties are unchecked.", "properties": {"barrier for holes": {"bar": "missed, with an error in a change of 0.63 eV, where 0.5 was allowed and predicting no change gives 1.03", "least_change_taken_as_resolved": "0.65 eV"}}, "failed": {"barrier for electrons": "an error in a change of 1.63 eV, against a bar of 0.50 and 1.60 for predicting no change"}}, "known_limit": "Against 12 measured cases on GaN and SiC, ten of this method's conduction edges were within about 0.8 eV, as often high as low. MgO's was about 3 eV too low, and that of an oxide of Al and Ti 1.5 eV too high. So a change in the barrier for electrons between insulators was no better than predicting none.", "caveats": ["By our own rule, a cell is partly crystallised if its cations' strongest Bragg peak is over half a perfect crystal's. Glassy ones have 0.15 to 0.4 of it, and some lie between.", "The hybrid's gaps of these glasses can miss those of real films by about 2 eV either way. Silica's is 9.9 eV against a measured 8.9 (Afanas'ev and Stesmans, 2000), and MgO's barriers on GaN are 2.3 eV for holes and 0.1 for electrons, against a measured 1.2 and 2.8 (Supardan and colleagues, 2019)."], "quench_ps": 14.1, "partly_crystallised": false, "density_g_cm3": 6.708, "optical_permittivity_zz": 3.802, "gap_ev": {"r2scan": 3.531, "hse06": 4.607, "dielectric_dependent_pbe0": 5.488, "dielectric_dependent_pbe0_with_vibrations": 5.354}, "cations": {"In": {"anions_around": 5.111, "median_bond_angstrom": 2.122}, "Ta": {"anions_around": 5.524, "median_bond_angstrom": 1.951}}, "largest_force_left_ev_angstrom": 0.024, "structure_from_learned_potential": {"lattice_angstrom": [[11.323, 0.0, 0.0], [0.0, 11.323, 0.0], [0.0, 0.0, 11.323]], "sites_fractional": [["Ta", 0.433, 0.7296, 0.2178], ["O", 0.2573, 0.7857, 0.2362], ["Ta", 0.9469, 0.823, 0.795], ["O", 0.9509, 0.2038, 0.7522], ["O", 0.0915, 0.8284, 0.3864], ["O", 0.4409, 0.796, 0.3772], ["Ta", 0.0529, 0.9307, 0.5166], ["In", 0.8929, 0.2922, 0.5923], ["Ta", 0.329, 0.5347, 0.9596], ["Ta", 0.791, 0.5956, 0.8492], ["Ta", 0.5293, 0.8301, 0.5115], ["Ta", 0.7092, 0.5606, 0.5327], ["Ta", 0.6535, 0.9557, 0.1861], ["O", 0.2325, 0.3246, 0.3917], ["O", 0.6552, 0.9787, 0.0135], ["O", 0.2467, 0.6982, 0.5235], ["O", 0.5754, 0.1295, 0.1749], ["O", 0.4466, 0.9572, 0.578], ["In", 0.3232, 0.9892, 0.7058], ["O", 0.4748, 0.1992, 0.4879], ["O", 0.492, 0.866, 0.1531], ["O", 0.8402, 0.5467, 0.4438], ["O", 0.9597, 0.3168, 0.4131], ["O", 0.8569, 0.9582, 0.7543], ["O", 0.42, 0.3968, 0.9276], ["O", 0.2033, 0.109, 0.796], ["Ta", 0.5656, 0.038, 0.8876], ["O", 0.0952, 0.5626, 0.3517], ["O", 0.7535, 0.6179, 0.6852], ["Ta", 0.4925, 0.1314, 0.3339], ["O", 0.4516, 0.294, 0.2437], ["O", 0.893, 0.4607, 0.8788], ["O", 0.571, 0.4557, 0.4886], ["O", 0.0153, 0.4045, 0.6763], ["O", 0.0109, 0.4155, 0.1393], ["Ta", 0.1168, 0.313, 0.0741], ["O", 0.4611, 0.7251, 0.6233], ["O", 0.1876, 0.9829, 0.5794], ["O", 0.7246, 0.6066, 0.0092], ["O", 0.6486, 0.2535, 0.3593], ["Ta", 0.1235, 0.2485, 0.7346], ["O", 0.1661, 0.5458, 0.9417], ["O", 0.0041, 0.8202, 0.6333], ["O", 0.0776, 0.3375, 0.9051], ["In", 0.408, 0.2541, 0.0658], ["O", 0.222, 0.3733, 0.7542], ["O", 0.8001, 0.014, 0.2287], ["In", 0.1373, 0.0411, 0.9631], ["O", 0.0861, 0.2216, 0.2246], ["O", 0.0529, 0.894, 0.8919], ["Ta", 0.1945, 0.6856, 0.3703], ["O", 0.7354, 0.1769, 0.5716], ["O", 0.6517, 0.4848, 0.8392], ["O", 0.3765, 0.6133, 0.8247], ["O", 0.8128, 0.2394, 0.1313], ["O", 0.7342, 0.4541, 0.2272], ["O", 0.087, 0.9789, 0.1299], ["Ta", 0.1029, 0.2298, 0.3993], ["O", 0.3345, 0.5956, 0.3165], ["O", 0.6859, 0.904, 0.5504], ["O", 0.2418, 0.1786, 0.0418], ["O", 0.8063, 0.7646, 0.871], ["Ta", 0.7667, 0.0189, 0.6269], ["O", 0.6407, 0.6974, 0.4724], ["Ta", 0.3052, 0.6904, 0.6873], ["Ta", 0.6753, 0.3004, 0.1923], ["O", 0.1693, 0.5927, 0.7071], ["O", 0.2546, 0.8246, 0.752], ["In", 0.2039, 0.9608, 0.2634], ["O", 0.7454, 0.3931, 0.5979], ["O", 0.4895, 0.182, 0.9156], ["In", 0.3352, 0.4239, 0.2857], ["O", 0.1126, 0.2122, 0.5707], ["In", 0.9352, 0.4827, 0.2982], ["In", 0.8822, 0.2739, 0.9158], ["O", 0.4315, 0.9559, 0.8567], ["O", 0.0854, 0.0589, 0.379], ["Ta", 0.6044, 0.3005, 0.5396], ["O", 0.9683, 0.6433, 0.8029], ["O", 0.2652, 0.4005, 0.1083], ["O", 0.0022, 0.1689, 0.012], ["O", 0.7118, 0.2406, 0.8726], ["O", 0.5919, 0.3412, 0.0532], ["O", 0.6401, 0.0409, 0.744], ["Ta", 0.5807, 0.3413, 0.861], ["O", 0.9145, 0.0258, 0.5367], ["O", 0.8823, 0.6345, 0.2116], ["O", 0.5624, 0.6266, 0.2299], ["Ta", 0.7274, 0.6314, 0.1694], ["Ta", 0.0693, 0.5007, 0.802], ["In", 0.9465, 0.0962, 0.1747], ["O", 0.5427, 0.3053, 0.6991], ["O", 0.3781, 0.6349, 0.0774], ["O", 0.7122, 0.7994, 0.1863], ["O", 0.3449, 0.0701, 0.3], ["O", 0.5805, 0.9874, 0.3471]]}, "structure_after_r2scan": {"lattice_angstrom": [[11.29, -0.051, -0.063], [-0.051, 11.474, -0.239], [-0.063, -0.239, 11.259]], "sites_fractional": [["Ta", 0.429, 0.7311, 0.2033], ["O", 0.2574, 0.7898, 0.2311], ["Ta", 0.9412, 0.8254, 0.7865], ["O", 0.9684, 0.1981, 0.737], ["O", 0.0887, 0.8299, 0.3779], ["O", 0.4521, 0.7923, 0.3685], ["Ta", 0.0448, 0.929, 0.5114], ["In", 0.892, 0.2929, 0.5932], ["Ta", 0.3234, 0.5256, 0.9456], ["Ta", 0.794, 0.5999, 0.8536], ["Ta", 0.5276, 0.8105, 0.5137], ["Ta", 0.7068, 0.5513, 0.5388], ["Ta", 0.6497, 0.9597, 0.1811], ["O", 0.236, 0.3371, 0.3823], ["O", 0.655, 0.9788, 0.0088], ["O", 0.2454, 0.7045, 0.5169], ["O", 0.5732, 0.1327, 0.1716], ["O", 0.4406, 0.9331, 0.5827], ["In", 0.3168, 0.9824, 0.7076], ["O", 0.4732, 0.1902, 0.4938], ["O", 0.4872, 0.866, 0.1435], ["O", 0.8459, 0.5246, 0.4638], ["O", 0.9724, 0.3057, 0.4264], ["O", 0.8484, 0.9574, 0.7473], ["O", 0.4266, 0.3941, 0.936], ["O", 0.2093, 0.1171, 0.7995], ["Ta", 0.564, 0.036, 0.8842], ["O", 0.0934, 0.5652, 0.3506], ["O", 0.7426, 0.6188, 0.691], ["Ta", 0.4893, 0.1369, 0.3308], ["O", 0.4552, 0.3004, 0.241], ["O", 0.8964, 0.4633, 0.8618], ["O", 0.5655, 0.4486, 0.5029], ["O", 0.0312, 0.3938, 0.676], ["O", 0.0065, 0.4165, 0.1478], ["Ta", 0.1133, 0.3144, 0.081], ["O", 0.4617, 0.7014, 0.6171], ["O", 0.1752, 0.9797, 0.5887], ["O", 0.7596, 0.6075, 0.0231], ["O", 0.6422, 0.2583, 0.3677], ["Ta", 0.1403, 0.2569, 0.7335], ["O", 0.1588, 0.5551, 0.942], ["O", 0.992, 0.8182, 0.6221], ["O", 0.0749, 0.3397, 0.9107], ["In", 0.4087, 0.253, 0.0627], ["O", 0.2314, 0.3878, 0.7793], ["O", 0.7996, 0.0112, 0.2228], ["In", 0.1331, 0.0483, 0.9604], ["O", 0.0867, 0.2216, 0.2263], ["O", 0.0518, 0.9025, 0.8774], ["Ta", 0.1915, 0.689, 0.3626], ["O", 0.7316, 0.1745, 0.5754], ["O", 0.6544, 0.4897, 0.8539], ["O", 0.374, 0.5996, 0.8131], ["O", 0.8156, 0.2412, 0.1672], ["O", 0.7312, 0.461, 0.2397], ["O", 0.0825, 0.9835, 0.1243], ["Ta", 0.1176, 0.2303, 0.4027], ["O", 0.3305, 0.6032, 0.3031], ["O", 0.6802, 0.8967, 0.5417], ["O", 0.2392, 0.1831, 0.0441], ["O", 0.8044, 0.7687, 0.8701], ["Ta", 0.7596, 0.016, 0.62], ["O", 0.6452, 0.6816, 0.4669], ["Ta", 0.3022, 0.6816, 0.6808], ["Ta", 0.6749, 0.3059, 0.2044], ["O", 0.1614, 0.5908, 0.697], ["O", 0.2594, 0.8157, 0.7516], ["In", 0.2001, 0.9617, 0.2583], ["O", 0.743, 0.3885, 0.6117], ["O", 0.4971, 0.1815, 0.915], ["In", 0.3409, 0.4322, 0.2803], ["O", 0.1601, 0.2184, 0.5713], ["In", 0.93, 0.4845, 0.3054], ["In", 0.8947, 0.2744, 0.8961], ["O", 0.4257, 0.9576, 0.8596], ["O", 0.0913, 0.0602, 0.3829], ["Ta", 0.5996, 0.2957, 0.5518], ["O", 0.9668, 0.6489, 0.8008], ["O", 0.2599, 0.4049, 0.1045], ["O", 0.9943, 0.1711, 0.0112], ["O", 0.722, 0.2453, 0.8682], ["O", 0.6042, 0.3386, 0.0552], ["O", 0.6326, 0.0387, 0.7372], ["Ta", 0.5898, 0.3441, 0.872], ["O", 0.906, 0.0215, 0.5278], ["O", 0.8721, 0.6473, 0.2541], ["O", 0.5561, 0.625, 0.2151], ["Ta", 0.7276, 0.6393, 0.1818], ["Ta", 0.0677, 0.5065, 0.8025], ["In", 0.9439, 0.1007, 0.1759], ["O", 0.5385, 0.3051, 0.7096], ["O", 0.3738, 0.633, 0.0613], ["O", 0.7045, 0.8026, 0.1874], ["O", 0.3386, 0.079, 0.2936], ["O", 0.5768, 0.9978, 0.339]]}, "run_times": ["r²SCAN and HSE06 on the channel's crystal in our DFT code (8 atoms): 8 s on 16 vCPUs (Intel Xeon).", "melt, quench and vibrations of the glass with PET-MAD, 6 runs (96 atoms): 2,368 to 2,606 s each on 4 vCPUs (AMD EPYC).", "r²SCAN relaxation of the glass in our DFT code, 6 runs (96 atoms): 243 to 528 s each on 16 vCPUs (AMD EPYC).", "levels of the glass in our DFT code, once with HSE06 and twice with dielectric-dependent PBE0, 6 runs (96 atoms): 219 to 619 s each on 16 vCPUs (AMD EPYC, Intel Xeon).", "melt and quench of the insulator on the channel with PET-MAD, 10 runs (276 atoms): 1,402 to 4,971 s each on 16 vCPUs (AMD EPYC, Intel Xeon).", "r²SCAN relaxation of the stack in our DFT code, 10 runs (372 atoms): 168 to 1,017 s each on 16 vCPUs (AMD EPYC, Intel Xeon)."]}